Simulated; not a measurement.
{"formula": "Ag2In3Sn4", "space_group": "C2/m", "property": "optical response and colour of a metal", "method": {"name": "r²SCAN", "program": "dft", "known_error": "In our tests on 21 metals, its reflectance near 633 nm missed the measured one by 4 percentage points in the median, but by 19 to 28 in copper, TiN and AuAl₂, and in an earlier test by 38 in VN."}, "notes": ["The spectrum is that of independent particles, without local fields or spin–orbit coupling. The free electrons' damping isn't calculated, but taken as 0.1 eV. The transitions between bands are smeared by 0.1 eV, and their lifetimes, which would smooth peaks and dips, are left out.", "A reflectance is a flat surface's at normal incidence, and the colour is that of its mirror reflection in daylight. They and ε are means over polarisations. The film is free-standing and has that mean ε, and the sunlight is AM1.5G. The sphere is far smaller than the wavelength, and a value for a range is a mean over photon energy.", "r²SCAN puts the filled d bands of Ag too high, so any transitions from them begin too low, in a true metal by some tenths of an eV.", "The lowest plasmon is taken as the first energy at which ε₁ rises through zero with an ε₂ under 2, or under 5 if that zero is sharp. The strongest peak of energy loss can lie far higher. Over 8 eV ε₁ often grazes zero, so the plasmon can be many eV wide, and another zero could have counted. Its energy hasn't been tested against measurement.", "The remaining notes are on the crystal's structure and ground state.", "r²SCAN puts grey tin, the reference for Sn, about 0.1 eV per atom too far below white tin, the metal (against the real difference in Mehl et al., arXiv:2010.07168). So a metal's formation energy can be about 0.1 eV too high for each Sn atom, as our fit to measured intermetallics also finds, with a wide scatter. That changes its energy above the hull only where elemental Sn is a competing phase."], "values": {"unscreened_plasma_energy_of_free_electrons_eV": 6.4, "least_unscreened_plasma_energy_over_polarisations_eV": 5.74, "polarisation_of_plasmon_and_onset": "in the direction in which the crystal conducts best", "lowest_plasmon_eV": 12.05, "interband_onset_eV": null, "reflectance_percent": {"450 nm": 79, "550 nm": 80, "633 nm": 80, "650 nm": 80}, "permittivity_at_633_nm": {"ε1": -27, "ε2": 22}, "interband_ε2": {"0.5 eV": 157, "0.75 eV": 116, "1 eV": 76, "1.25 eV": 48, "1.5 eV": 32, "2 eV": 21, "3 eV": 8.9, "5 eV": 2.6}, "plasmonic_quality_−ε1/ε2_at_633_nm": 1.2, "colour_CIELAB": {"L*": 92, "a*": 0, "b*": 1, "C*": 1}, "sunlight_absorbed_by_an_opaque_piece_percent": 18, "daylight_through_a_10_nm_film_percent": 16, "width_of_hyperbolic_range_eV": 0.0, "absorption_of_a_small_sphere_in_water_um2_per_um3": {"400 to 700 nm": 8.1, "700 to 1350 nm": 1.7}, "mean_interband_ε2_from_800_to_2500_nm": 80}, "structure": {"cell": {"a": 12.632, "b": 4.209, "c": 8.779, "beta": 103.25}, "sites": [["Ag", "4i", 0.2773, 0, 0.6108], ["In", "2a", 0, 0, 0], ["In", "4i", 0.368, 0, 0.3114], ["Sn", "4i", 0.0601, 0, 0.3625], ["Sn", "4i", 0.3161, 0, 0.9381]], "relaxed_in": "r²SCAN", "starting_structure": "a calculated one from the Alexandria database"}, "ground_state": {"method": "r²SCAN", "program": "dft", "energy_above_hull_meV_per_atom": 105, "magnetic_order": "none"}, "notes_on_the_results": {"notes": ["The free electrons' plasma energy is 6.40 eV (7.0 along b, 6.4 at 33° from a and 5.7 at 46° from c). The plasmon is given for light polarised in the direction in which the crystal conducts best. With the transitions between bands, the lowest plasmon lies at 12.05 eV, where that polarisation's ε₁ rises through zero and ε₂, with the free electrons' part, is 0.51.", "For light polarised in the direction in which the crystal conducts best, the ε₂ of the transitions between bands is already over 1 at 0.3 eV, the lowest energy that is looked at, so no onset is given. A clear window, in which it stays under 1 just above the plasmon, is looked for only where the plasmon lies under 5 eV.", "At 633 nm, depending on the polarisation, the reflectance runs from 78 to 82%, a contrast of 5 points by the unrounded values.", "The absorption of a small sphere of it in water has no strong, clear peak between 0.5 and 5 eV, but rises to 153 μm² per μm³ by 5 eV. The sphere's plasmon needs ε₁ near −3.5 and a small ε₂."]}, "run_times": {"this_property": ["r²SCAN single point with independent-particle optics (9 atoms, 288 k-points, 144-point k-mesh for the optics, 132 bands, k·p interpolation between the k-points): 1.8 min on 4 vCPUs (AMD EPYC)."]}}